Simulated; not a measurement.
{"material": "amorphous Hf₀.₆La₀.₄O₁.₁N₀.₄₇ on GaN", "family": "amorphous insulators on GaN and silicon carbide", "design": {"channel": "GaN", "host": "Hf", "guest": "La", "share": 0.4, "nitrogen": 0.3}, "what": "one periodic stack of amorphous Hf₀.₆La₀.₄O₁.₁N₀.₄₇ and GaN(0001), with two interfaces", "formula": "Ga120Hf24La16H18N142O48", "method": "Quenched from the melt with the learned potential PET-MAD, and partly relaxed in r²SCAN with the channel's inner planes held. The barriers use this stack's line-up, HSE06 edges for the channel, and dielectric-dependent PBE0 edges for the vibrating glass. The channel is two mirrored halves, whose backs are capped with hydrogen and face each other across a gap.", "check_against_measurements": {"summary": "Barriers for holes were compared with 18 photoemission values from three groups, mostly of simple oxides on GaN. A change of insulator within one group's values was 0.63 eV off, against 1.03 eV for predicting no change, but among the metal oxides alone it was hardly better than predicting no change. Barriers for electrons failed the same check (1.6 eV off, no better than no change), and oxynitrides, the interface's own dipole and the other properties are unchecked.", "properties": {"barrier for holes": {"bar": "missed, with an error in a change of 0.63 eV, where 0.5 was allowed and predicting no change gives 1.03", "least_change_taken_as_resolved": "0.65 eV"}}, "failed": {"barrier for electrons": "an error in a change of 1.63 eV, against a bar of 0.50 and 1.60 for predicting no change"}}, "known_limit": "Against 12 measured cases on GaN and SiC, ten of this method's conduction edges were within about 0.8 eV, as often high as low. MgO's was about 3 eV too low, and that of an oxide of Al and Ti 1.5 eV too high. So a change in the barrier for electrons between insulators was no better than predicting none.", "caveats": ["By our own rule, a cell is partly crystallised if its cations' strongest Bragg peak is over half a perfect crystal's. Glassy ones have 0.15 to 0.4 of it, and some lie between.", "The hybrid's gaps of these glasses can miss those of real films by about 2 eV either way. Silica's is 9.9 eV against a measured 8.9 (Afanas'ev and Stesmans, 2000), and MgO's barriers on GaN are 2.3 eV for holes and 0.1 for electrons, against a measured 1.2 and 2.8 (Supardan and colleagues, 2019)."], "against_photoemission": "This very pair wasn't compared. In the check's HfO₂ on GaN, the barrier for holes is 0.31 eV above the median of 2 series of measurements (whose values span 1.3 eV). Nitrogen moves the valence edge, and this design may miss by another amount.", "quench_ps": 13.8, "partly_crystallised": false, "strongest_bragg_peak_of_the_cations": 0.231, "barriers_ev": {"electrons": 1.29, "holes": -0.391}, "r2scan_gap_at_one_k_point_ev": 1.797, "largest_force_left_ev_angstrom": 0.124, "structure_from_learned_potential": {"lattice_angstrom": [[9.567, 5.524, 0.0], [-9.567, 5.524, 0.0], [0.0, 0.0, 46.256]], "sites_fractional": [["Ga", 0.0005, 0.5052, 0.6034], ["Ga", 0.1603, 0.8285, 0.6088], ["Ga", 0.9997, 0.0019, 0.6039], ["Ga", 0.168, 0.3367, 0.6049], ["Ga", 0.3388, 0.677, 0.6099], ["Ga", 0.3307, 0.1649, 0.5964], ["Ga", 0.4936, 0.4918, 0.6072], ["Ga", 0.6677, 0.843, 0.605], ["Ga", 0.4951, 0.0022, 0.6084], ["Ga", 0.6755, 0.3384, 0.6059], ["Ga", 0.8245, 0.6684, 0.6086], ["Ga", 0.8383, 0.1724, 0.6088], ["N", 0.1709, 0.6709, 0.5927], ["N", 0.3275, 0.9958, 0.5926], ["N", 0.1668, 0.1709, 0.5911], ["N", 0.3343, 0.5055, 0.5935], ["N", 0.4977, 0.8392, 0.5927], ["N", 0.5026, 0.331, 0.5922], ["N", 0.6567, 0.6661, 0.5932], ["N", 0.8362, 0.0071, 0.5921], ["N", 0.6669, 0.1665, 0.5937], ["N", 0.8337, 0.5073, 0.5921], ["N", 0.9976, 0.8325, 0.5927], ["N", 0.0003, 0.3353, 0.592], ["Ga", 0.1684, 0.6678, 0.5506], ["Ga", 0.3328, 0.9961, 0.5496], ["Ga", 0.1644, 0.1672, 0.5485], ["Ga", 0.3341, 0.5022, 0.551], ["Ga", 0.4988, 0.8332, 0.5507], ["Ga", 0.5031, 0.3359, 0.5491], ["Ga", 0.6659, 0.6669, 0.5509], ["Ga", 0.833, 0.0011, 0.5501], ["Ga", 0.6668, 0.1658, 0.5511], ["Ga", 0.8336, 0.5018, 0.5501], ["Ga", 0.9997, 0.832, 0.5507], ["Ga", 0.9991, 0.3328, 0.5501], ["N", 0.0, 0.5, 0.5366], ["N", 0.1667, 0.8333, 0.5366], ["N", 0.0, 0.0, 0.5366], ["N", 0.1667, 0.3333, 0.5366], ["N", 0.3333, 0.6667, 0.5366], ["N", 0.3333, 0.1667, 0.5366], ["N", 0.5, 0.5, 0.5366], ["N", 0.6667, 0.8333, 0.5366], ["N", 0.5, 0.0, 0.5366], ["N", 0.6667, 0.3333, 0.5366], ["N", 0.8333, 0.6667, 0.5366], ["N", 0.8333, 0.1667, 0.5366], ["Ga", 0.0, 0.5, 0.4943], ["Ga", 0.1667, 0.8333, 0.4943], ["Ga", 0.0, 0.0, 0.4943], ["Ga", 0.1667, 0.3333, 0.4943], ["Ga", 0.3333, 0.6667, 0.4943], ["Ga", 0.3333, 0.1667, 0.4943], ["Ga", 0.5, 0.5, 0.4943], ["Ga", 0.6667, 0.8333, 0.4943], ["Ga", 0.5, 0.0, 0.4943], ["Ga", 0.6667, 0.3333, 0.4943], ["Ga", 0.8333, 0.6667, 0.4943], ["Ga", 0.8333, 0.1667, 0.4943], ["N", 0.1667, 0.6667, 0.4804], ["N", 0.3333, 1.0, 0.4804], ["N", 0.1667, 0.1667, 0.4804], ["N", 0.3333, 0.5, 0.4804], ["N", 0.5, 0.8333, 0.4804], ["N", 0.5, 0.3333, 0.4804], ["N", 0.6667, 0.6667, 0.4804], ["N", 0.8333, 1.0, 0.4804], ["N", 0.6667, 0.1667, 0.4804], ["N", 0.8333, 0.5, 0.4804], ["N", 0.0, 0.8333, 0.4804], ["N", 1.0, 0.3333, 0.4804], ["Ga", 0.1667, 0.6667, 0.4381], ["Ga", 0.3333, 1.0, 0.4381], ["Ga", 0.1667, 0.1667, 0.4381], ["Ga", 0.3333, 0.5, 0.4381], ["Ga", 0.5, 0.8333, 0.4381], ["Ga", 0.5, 0.3333, 0.4381], ["Ga", 0.6667, 0.6667, 0.4381], ["Ga", 0.8333, 1.0, 0.4381], ["Ga", 0.6667, 0.1667, 0.4381], ["Ga", 0.8333, 0.5, 0.4381], ["Ga", 0.0, 0.8333, 0.4381], ["Ga", 1.0, 0.3333, 0.4381], ["N", 0.0, 0.5, 0.4243], ["N", 0.1667, 0.8333, 0.4243], ["N", 0.0, 0.0, 0.4243], ["N", 0.1667, 0.3333, 0.4243], ["N", 0.3333, 0.6667, 0.4243], ["N", 0.3333, 0.1667, 0.4243], ["N", 0.5, 0.5, 0.4243], ["N", 0.6667, 0.8333, 0.4243], ["N", 0.5, 0.0, 0.4243], ["N", 0.6667, 0.3333, 0.4243], ["N", 0.8333, 0.6667, 0.4243], ["N", 0.8333, 0.1667, 0.4243], ["Ga", 0.0, 0.5, 0.382], ["Ga", 0.1667, 0.8333, 0.382], ["Ga", 0.0, 0.0, 0.382], ["Ga", 0.1667, 0.3333, 0.382], ["Ga", 0.3333, 0.6667, 0.382], ["Ga", 0.3333, 0.1667, 0.382], ["Ga", 0.5, 0.5, 0.382], ["Ga", 0.6667, 0.8333, 0.382], ["Ga", 0.5, 0.0, 0.382], ["Ga", 0.6667, 0.3333, 0.382], ["Ga", 0.8333, 0.6667, 0.382], ["Ga", 0.8333, 0.1667, 0.382], ["N", 0.1667, 0.6667, 0.3681], ["N", 0.3333, 1.0, 0.3681], ["N", 0.1667, 0.1667, 0.3681], ["N", 0.3333, 0.5, 0.3681], ["N", 0.5, 0.8333, 0.3681], ["N", 0.5, 0.3333, 0.3681], ["N", 0.6667, 0.6667, 0.3681], ["N", 0.8333, 1.0, 0.3681], ["N", 0.6667, 0.1667, 0.3681], ["N", 0.8333, 0.5, 0.3681], ["N", 0.0, 0.8333, 0.3681], ["N", 1.0, 0.3333, 0.3681], ["H", 0.3333, 1.0, 0.3461], ["H", 0.1667, 0.1667, 0.3461], ["H", 0.3333, 0.5, 0.3461], ["H", 0.5, 0.8333, 0.3461], ["H", 0.6667, 0.6667, 0.3461], ["H", 0.6667, 0.1667, 0.3461], ["H", 0.8333, 0.5, 0.3461], ["H", 0.0, 0.8333, 0.3461], ["H", 1.0, 0.3333, 0.3461], ["Ga", 0.9936, 0.4927, 0.0015], ["Ga", 0.1646, 0.8322, 0.0005], ["Ga", 0.9986, 0.0015, 0.0001], ["Ga", 0.1607, 0.3312, 0.9998], ["Ga", 0.3294, 0.6634, 0.9981], ["Ga", 0.3276, 0.1677, 0.0006], ["Ga", 0.4952, 0.4964, 0.0014], ["Ga", 0.6638, 0.8312, 0.009], ["Ga", 0.4974, 0.9982, 0.9991], ["Ga", 0.6632, 0.3322, 0.0003], ["Ga", 0.835, 0.6679, 0.9987], ["Ga", 0.8261, 0.1624, 0.9986], ["N", 0.1632, 0.6636, 0.0132], ["N", 0.3296, 0.9998, 0.0136], ["N", 0.163, 0.1673, 0.0145], ["N", 0.3289, 0.4989, 0.0133], ["N", 0.4951, 0.8301, 0.014], ["N", 0.496, 0.3315, 0.0148], ["N", 0.6654, 0.6636, 0.0139], ["N", 0.831, 0.999, 0.0144], ["N", 0.6624, 0.1636, 0.0142], ["N", 0.8303, 0.4998, 0.0144], ["N", 0.9988, 0.8346, 0.0136], ["N", 0.9946, 0.3278, 0.0141], ["Ga", 0.1662, 0.6662, 0.0559], ["Ga", 0.3329, 0.0003, 0.0559], ["Ga", 0.1669, 0.1672, 0.0564], ["Ga", 0.3323, 0.4999, 0.0558], ["Ga", 0.4969, 0.8331, 0.0569], ["Ga", 0.4997, 0.3323, 0.0565], ["Ga", 0.667, 0.6641, 0.0571], ["Ga", 0.8356, 0.0026, 0.0571], ["Ga", 0.6665, 0.1663, 0.0559], ["Ga", 0.8328, 0.4998, 0.0562], ["Ga", 0.0, 0.8335, 0.0559], ["Ga", 0.9996, 0.3326, 0.0562], ["N", 0.0, 0.5, 0.07], ["N", 0.1667, 0.8333, 0.07], ["N", 0.0, 0.0, 0.07], ["N", 0.1667, 0.3333, 0.07], ["N", 0.3333, 0.6667, 0.07], ["N", 0.3333, 0.1667, 0.07], ["N", 0.5, 0.5, 0.07], ["N", 0.6667, 0.8333, 0.07], ["N", 0.5, 0.0, 0.07], ["N", 0.6667, 0.3333, 0.07], ["N", 0.8333, 0.6667, 0.07], ["N", 0.8333, 0.1667, 0.07], ["Ga", 0.0, 0.5, 0.1123], ["Ga", 0.1667, 0.8333, 0.1123], ["Ga", 0.0, 0.0, 0.1123], ["Ga", 0.1667, 0.3333, 0.1123], ["Ga", 0.3333, 0.6667, 0.1123], ["Ga", 0.3333, 0.1667, 0.1123], ["Ga", 0.5, 0.5, 0.1123], ["Ga", 0.6667, 0.8333, 0.1123], ["Ga", 0.5, 0.0, 0.1123], ["Ga", 0.6667, 0.3333, 0.1123], ["Ga", 0.8333, 0.6667, 0.1123], ["Ga", 0.8333, 0.1667, 0.1123], ["N", 0.1667, 0.6667, 0.1261], ["N", 0.3333, 1.0, 0.1261], ["N", 0.1667, 0.1667, 0.1261], ["N", 0.3333, 0.5, 0.1261], ["N", 0.5, 0.8333, 0.1261], ["N", 0.5, 0.3333, 0.1261], ["N", 0.6667, 0.6667, 0.1261], ["N", 0.8333, 1.0, 0.1261], ["N", 0.6667, 0.1667, 0.1261], ["N", 0.8333, 0.5, 0.1261], ["N", 0.0, 0.8333, 0.1261], ["N", 1.0, 0.3333, 0.1261], ["Ga", 0.1667, 0.6667, 0.1684], ["Ga", 0.3333, 1.0, 0.1684], ["Ga", 0.1667, 0.1667, 0.1684], ["Ga", 0.3333, 0.5, 0.1684], ["Ga", 0.5, 0.8333, 0.1684], ["Ga", 0.5, 0.3333, 0.1684], ["Ga", 0.6667, 0.6667, 0.1684], ["Ga", 0.8333, 1.0, 0.1684], ["Ga", 0.6667, 0.1667, 0.1684], ["Ga", 0.8333, 0.5, 0.1684], ["Ga", 0.0, 0.8333, 0.1684], ["Ga", 1.0, 0.3333, 0.1684], ["N", 0.0, 0.5, 0.1823], ["N", 0.1667, 0.8333, 0.1823], ["N", 0.0, 0.0, 0.1823], ["N", 0.1667, 0.3333, 0.1823], ["N", 0.3333, 0.6667, 0.1823], ["N", 0.3333, 0.1667, 0.1823], ["N", 0.5, 0.5, 0.1823], ["N", 0.6667, 0.8333, 0.1823], ["N", 0.5, 0.0, 0.1823], ["N", 0.6667, 0.3333, 0.1823], ["N", 0.8333, 0.6667, 0.1823], ["N", 0.8333, 0.1667, 0.1823], ["Ga", 0.0, 0.5, 0.2246], ["Ga", 0.1667, 0.8333, 0.2246], ["Ga", 0.0, 0.0, 0.2246], ["Ga", 0.1667, 0.3333, 0.2246], ["Ga", 0.3333, 0.6667, 0.2246], ["Ga", 0.3333, 0.1667, 0.2246], ["Ga", 0.5, 0.5, 0.2246], ["Ga", 0.6667, 0.8333, 0.2246], ["Ga", 0.5, 0.0, 0.2246], ["Ga", 0.6667, 0.3333, 0.2246], ["Ga", 0.8333, 0.6667, 0.2246], ["Ga", 0.8333, 0.1667, 0.2246], ["N", 0.1667, 0.6667, 0.2384], ["N", 0.3333, 1.0, 0.2384], ["N", 0.1667, 0.1667, 0.2384], ["N", 0.3333, 0.5, 0.2384], ["N", 0.5, 0.8333, 0.2384], ["N", 0.5, 0.3333, 0.2384], ["N", 0.6667, 0.6667, 0.2384], ["N", 0.8333, 1.0, 0.2384], ["N", 0.6667, 0.1667, 0.2384], ["N", 0.8333, 0.5, 0.2384], ["N", 0.0, 0.8333, 0.2384], ["N", 1.0, 0.3333, 0.2384], ["H", 0.3333, 1.0, 0.2605], ["H", 0.1667, 0.1667, 0.2605], ["H", 0.3333, 0.5, 0.2605], ["H", 0.5, 0.8333, 0.2605], ["H", 0.6667, 0.6667, 0.2605], ["H", 0.6667, 0.1667, 0.2605], ["H", 0.8333, 0.5, 0.2605], ["H", 0.0, 0.8333, 0.2605], ["H", 1.0, 0.3333, 0.2605], ["O", 0.6934, 0.3544, 0.646], ["La", 0.6517, 0.869, 0.9142], ["O", 0.0051, 0.497, 0.6436], ["Hf", 0.1086, 0.9228, 0.7286], ["O", 0.8861, 0.5202, 0.7039], ["Hf", 0.3118, 0.8525, 0.6745], ["N", 0.8222, 0.4932, 0.9116], ["O", 0.8375, 0.6742, 0.8575], ["N", 0.4734, 0.9851, 0.959], ["O", 0.4829, 0.339, 0.9122], ["O", 0.8979, 0.8569, 0.7603], ["O", 0.2931, 0.5093, 0.8416], ["La", 0.565, 0.9086, 0.8357], ["O", 0.8697, 0.0983, 0.7409], ["N", 0.4732, 0.013, 0.65], ["N", 0.5988, 0.7931, 0.756], ["La", 0.5597, 0.2255, 0.8711], ["La", 0.0656, 0.5251, 0.7382], ["N", 0.4223, 0.0279, 0.8433], ["N", 0.8461, 0.1876, 0.6504], ["O", 0.3324, 0.6749, 0.9584], ["La", 0.5892, 0.667, 0.667], ["N", 0.748, 0.589, 0.7833], ["O", 0.4601, 0.3549, 0.8418], ["O", 0.7988, 0.334, 0.7529], ["La", 0.7081, 0.503, 0.7307], ["O", 0.8966, 0.9903, 0.9072], ["O", 0.2055, 0.2089, 0.8116], ["Hf", 0.9264, 0.5693, 0.8734], ["O", 0.0016, 0.1727, 0.8491], ["O", 0.1574, 0.9883, 0.8679], ["N", 0.15, 0.8217, 0.65], ["O", 0.9958, 0.5635, 0.7955], ["La", 0.7324, 0.3641, 0.7998], ["Hf", 0.7824, 0.881, 0.728], ["La", 0.4743, 0.2356, 0.6677], ["O", 0.1556, 0.8145, 0.9588], ["O", 0.4928, 0.4912, 0.9611], ["La", 0.5903, 0.583, 0.8638], ["N", 0.5156, 0.0345, 0.7523], ["Hf", 0.9834, 0.8432, 0.663], ["La", 0.2301, 0.2713, 0.8636], ["O", 0.4807, 0.27, 0.7767], ["O", 0.6359, 0.6501, 0.9122], ["N", 0.791, 0.9364, 0.8122], ["O", 0.0499, 0.8698, 0.8125], ["La", 0.0141, 0.1651, 0.68], ["O", 0.054, 0.7359, 0.7458], ["Hf", 0.9885, 0.6315, 0.9395], ["La", 0.9127, 0.918, 0.8534], ["Hf", 0.6681, 0.5164, 0.9366], ["O", 0.5462, 0.6469, 0.8166], ["O", 0.6978, 0.1058, 0.8616], ["La", 0.2782, 0.0505, 0.8086], ["O", 0.2983, 0.7214, 0.7822], ["O", 0.4782, 0.4452, 0.6464], ["N", 0.6531, 0.3309, 0.9598], ["Hf", 0.9845, 0.1673, 0.9339], ["O", 0.4916, 0.3156, 0.7143], ["N", 0.2898, 0.9999, 0.7049], ["N", 0.8295, 0.1595, 0.9582], ["N", 0.8043, 0.6955, 0.6478], ["Hf", 0.7145, 0.1446, 0.7341], ["O", 0.3052, 0.7355, 0.7146], ["O", 0.1747, 0.1956, 0.9123], ["O", 0.3356, 0.0089, 0.9108], ["O", 0.0264, 0.0213, 0.6436], ["Hf", 0.4291, 0.8182, 0.75], ["O", 0.6686, 0.9477, 0.7031], ["Hf", 0.8033, 0.304, 0.9348], ["O", 0.6638, 0.8217, 0.8679], ["O", 0.1664, 0.4285, 0.7844], ["Hf", 0.4161, 0.1456, 0.7399], ["Hf", 0.2797, 0.8931, 0.8718], ["O", 0.1702, 0.3366, 0.6455], ["Hf", 0.48, 0.1575, 0.9411], ["N", 0.8423, 0.6682, 0.9579], ["Hf", 0.9581, 0.7193, 0.7845], ["Hf", 0.3285, 0.3668, 0.9343], ["Hf", 0.891, 0.2677, 0.8566], ["Hf", 0.1679, 0.5003, 0.662], ["O", 0.6656, 0.88, 0.6442], ["N", 0.1093, 0.7069, 0.9005], ["N", 0.3995, 0.798, 0.8951], ["La", 0.1009, 0.9626, 0.9236], ["O", 0.9767, 0.4724, 0.9606], ["O", 0.9329, 0.2787, 0.9043], ["N", 0.3414, 0.6882, 0.6524], ["O", 0.1591, 0.3265, 0.9591], ["O", 0.7735, 0.387, 0.8514], ["La", 0.3876, 0.4241, 0.7969], ["Hf", 0.1678, 0.5666, 0.8138], ["Hf", 0.3278, 0.822, 0.9355], ["O", 0.6938, 0.684, 0.7109], ["O", 0.8643, 0.2592, 0.8122], ["Hf", 0.848, 0.3717, 0.6739], ["O", 0.2204, 0.069, 0.7573], ["N", 0.0493, 0.4882, 0.8562], ["La", 0.9748, 0.1523, 0.7923], ["N", 0.9681, 0.9329, 0.7016], ["N", 0.6785, 0.2052, 0.6956], ["O", 0.0039, 0.0235, 0.9608], ["O", 0.6311, 0.1729, 0.9131], ["Hf", 0.6998, 0.7598, 0.7891], ["O", 0.3225, 0.1806, 0.9597], ["Hf", 0.2465, 0.5981, 0.8777], ["O", 0.2664, 0.7379, 0.843], ["O", 0.3068, 0.4728, 0.9], ["N", 0.0507, 0.3959, 0.6964], ["Hf", 0.6589, 0.0386, 0.6665]]}, "structure_after_r2scan": {"lattice_angstrom": [[9.567, 5.524, 0.0], [-9.567, 5.524, 0.0], [0.0, 0.0, 46.256]], "sites_fractional": [["Ga", 0.0041, 0.5051, 0.6042], ["Ga", 0.1637, 0.8279, 0.6086], ["Ga", 0.002, 0.0017, 0.6044], ["Ga", 0.1701, 0.3375, 0.6056], ["Ga", 0.3417, 0.6767, 0.61], ["Ga", 0.3327, 0.1652, 0.5969], ["Ga", 0.4962, 0.492, 0.6076], ["Ga", 0.6693, 0.8421, 0.6049], ["Ga", 0.498, 0.0024, 0.6085], ["Ga", 0.6789, 0.3387, 0.6062], ["Ga", 0.8276, 0.6692, 0.6089], ["Ga", 0.8409, 0.172, 0.6088], ["N", 0.1731, 0.6699, 0.5926], ["N", 0.3302, 0.9965, 0.5925], ["N", 0.1689, 0.1717, 0.5913], ["N", 0.3366, 0.5046, 0.5934], ["N", 0.5002, 0.8396, 0.5924], ["N", 0.5052, 0.3311, 0.5924], ["N", 0.6591, 0.6658, 0.5931], ["N", 0.8386, 0.0062, 0.592], ["N", 0.6696, 0.1672, 0.5935], ["N", 0.8374, 0.5077, 0.5924], ["N", 0.0007, 0.8332, 0.5926], ["N", 0.0028, 0.3356, 0.5921], ["Ga", 0.1685, 0.6675, 0.5508], ["Ga", 0.3329, 0.9961, 0.5498], ["Ga", 0.1646, 0.1675, 0.5489], ["Ga", 0.3343, 0.5022, 0.5512], ["Ga", 0.499, 0.8334, 0.5508], ["Ga", 0.5034, 0.336, 0.5495], ["Ga", 0.666, 0.6668, 0.5511], ["Ga", 0.8334, 0.0012, 0.5503], ["Ga", 0.6671, 0.1659, 0.5513], ["Ga", 0.8343, 0.5021, 0.5505], ["Ga", 0.9999, 0.8321, 0.5509], ["Ga", 0.9994, 0.3329, 0.5504], ["N", 0.0, 0.5, 0.5366], ["N", 0.1667, 0.8333, 0.5366], ["N", 0.0, 0.0, 0.5366], ["N", 0.1667, 0.3333, 0.5366], ["N", 0.3333, 0.6667, 0.5366], ["N", 0.3333, 0.1667, 0.5366], ["N", 0.5, 0.5, 0.5366], ["N", 0.6667, 0.8333, 0.5366], ["N", 0.5, 0.0, 0.5366], ["N", 0.6667, 0.3333, 0.5366], ["N", 0.8333, 0.6667, 0.5366], ["N", 0.8333, 0.1667, 0.5366], ["Ga", 0.0, 0.5, 0.4943], ["Ga", 0.1667, 0.8333, 0.4943], ["Ga", 0.0, 0.0, 0.4943], ["Ga", 0.1667, 0.3333, 0.4943], ["Ga", 0.3333, 0.6667, 0.4943], ["Ga", 0.3333, 0.1667, 0.4943], ["Ga", 0.5, 0.5, 0.4943], ["Ga", 0.6667, 0.8333, 0.4943], ["Ga", 0.5, 0.0, 0.4943], ["Ga", 0.6667, 0.3333, 0.4943], ["Ga", 0.8333, 0.6667, 0.4943], ["Ga", 0.8333, 0.1667, 0.4943], ["N", 0.1667, 0.6667, 0.4804], ["N", 0.3333, 1.0, 0.4804], ["N", 0.1667, 0.1667, 0.4804], ["N", 0.3333, 0.5, 0.4804], ["N", 0.5, 0.8333, 0.4804], ["N", 0.5, 0.3333, 0.4804], ["N", 0.6667, 0.6667, 0.4804], ["N", 0.8333, 1.0, 0.4804], ["N", 0.6667, 0.1667, 0.4804], ["N", 0.8333, 0.5, 0.4804], ["N", 0.0, 0.8333, 0.4804], ["N", 1.0, 0.3333, 0.4804], ["Ga", 0.1667, 0.6667, 0.4381], ["Ga", 0.3333, 1.0, 0.4381], ["Ga", 0.1667, 0.1667, 0.4381], ["Ga", 0.3333, 0.5, 0.4381], ["Ga", 0.5, 0.8333, 0.4381], ["Ga", 0.5, 0.3333, 0.4381], ["Ga", 0.6667, 0.6667, 0.4381], ["Ga", 0.8333, 1.0, 0.4381], ["Ga", 0.6667, 0.1667, 0.4381], ["Ga", 0.8333, 0.5, 0.4381], ["Ga", 0.0, 0.8333, 0.4381], ["Ga", 1.0, 0.3333, 0.4381], ["N", 0.0, 0.5, 0.4243], ["N", 0.1667, 0.8333, 0.4243], ["N", 0.0, 0.0, 0.4243], ["N", 0.1667, 0.3333, 0.4243], ["N", 0.3333, 0.6667, 0.4243], ["N", 0.3333, 0.1667, 0.4243], ["N", 0.5, 0.5, 0.4243], ["N", 0.6667, 0.8333, 0.4243], ["N", 0.5, 0.0, 0.4243], ["N", 0.6667, 0.3333, 0.4243], ["N", 0.8333, 0.6667, 0.4243], ["N", 0.8333, 0.1667, 0.4243], ["Ga", 0.0, 0.5, 0.382], ["Ga", 0.1667, 0.8333, 0.382], ["Ga", 0.0, 0.0, 0.382], ["Ga", 0.1667, 0.3333, 0.382], ["Ga", 0.3333, 0.6667, 0.382], ["Ga", 0.3333, 0.1667, 0.382], ["Ga", 0.5, 0.5, 0.382], ["Ga", 0.6667, 0.8333, 0.382], ["Ga", 0.5, 0.0, 0.382], ["Ga", 0.6667, 0.3333, 0.382], ["Ga", 0.8333, 0.6667, 0.382], ["Ga", 0.8333, 0.1667, 0.382], ["N", 0.1667, 0.6667, 0.3681], ["N", 0.3333, 1.0, 0.3681], ["N", 0.1667, 0.1667, 0.3681], ["N", 0.3333, 0.5, 0.3681], ["N", 0.5, 0.8333, 0.3681], ["N", 0.5, 0.3333, 0.3681], ["N", 0.6667, 0.6667, 0.3681], ["N", 0.8333, 1.0, 0.3681], ["N", 0.6667, 0.1667, 0.3681], ["N", 0.8333, 0.5, 0.3681], ["N", 0.0, 0.8333, 0.3681], ["N", 1.0, 0.3333, 0.3681], ["H", 0.3333, 1.0, 0.3461], ["H", 0.1667, 0.1667, 0.3461], ["H", 0.3333, 0.5, 0.3461], ["H", 0.5, 0.8333, 0.3461], ["H", 0.6667, 0.6667, 0.3461], ["H", 0.6667, 0.1667, 0.3461], ["H", 0.8333, 0.5, 0.3461], ["H", 0.0, 0.8333, 0.3461], ["H", 1.0, 0.3333, 0.3461], ["Ga", 0.9957, 0.4927, 0.0016], ["Ga", 0.1665, 0.8326, 0.0001], ["Ga", 0.0017, 0.0015, 0.9996], ["Ga", 0.164, 0.3317, 0.9997], ["Ga", 0.3298, 0.6624, 0.9985], ["Ga", 0.3302, 0.1677, 0.0006], ["Ga", 0.498, 0.4961, 0.0014], ["Ga", 0.6658, 0.831, 0.0075], ["Ga", 0.5001, 0.9979, 0.9989], ["Ga", 0.6654, 0.3319, 0.0001], ["Ga", 0.8382, 0.6676, 0.9985], ["Ga", 0.8289, 0.1623, 0.9981], ["N", 0.1643, 0.6639, 0.0135], ["N", 0.3319, 0.9995, 0.0136], ["N", 0.1654, 0.1677, 0.0145], ["N", 0.3315, 0.4989, 0.0136], ["N", 0.4971, 0.8292, 0.0139], ["N", 0.4983, 0.3314, 0.015], ["N", 0.6679, 0.6642, 0.0138], ["N", 0.8333, 0.9982, 0.0141], ["N", 0.6652, 0.1632, 0.0141], ["N", 0.8325, 0.4994, 0.0146], ["N", 0.0015, 0.8352, 0.0136], ["N", 0.9974, 0.3279, 0.0141], ["Ga", 0.1661, 0.6664, 0.0558], ["Ga", 0.3331, 0.0002, 0.0557], ["Ga", 0.167, 0.1673, 0.0561], ["Ga", 0.3325, 0.4997, 0.0558], ["Ga", 0.4976, 0.8331, 0.0566], ["Ga", 0.4999, 0.3324, 0.0564], ["Ga", 0.6674, 0.6646, 0.0567], ["Ga", 0.8355, 0.0023, 0.0566], ["Ga", 0.6667, 0.1664, 0.0557], ["Ga", 0.8329, 0.4997, 0.0561], ["Ga", 0.0004, 0.8336, 0.0557], ["Ga", 0.9997, 0.3324, 0.0559], ["N", 0.0, 0.5, 0.07], ["N", 0.1667, 0.8333, 0.07], ["N", 0.0, 0.0, 0.07], ["N", 0.1667, 0.3333, 0.07], ["N", 0.3333, 0.6667, 0.07], ["N", 0.3333, 0.1667, 0.07], ["N", 0.5, 0.5, 0.07], ["N", 0.6667, 0.8333, 0.07], ["N", 0.5, 0.0, 0.07], ["N", 0.6667, 0.3333, 0.07], ["N", 0.8333, 0.6667, 0.07], ["N", 0.8333, 0.1667, 0.07], ["Ga", 0.0, 0.5, 0.1123], ["Ga", 0.1667, 0.8333, 0.1123], ["Ga", 0.0, 0.0, 0.1123], ["Ga", 0.1667, 0.3333, 0.1123], ["Ga", 0.3333, 0.6667, 0.1123], ["Ga", 0.3333, 0.1667, 0.1123], ["Ga", 0.5, 0.5, 0.1123], ["Ga", 0.6667, 0.8333, 0.1123], ["Ga", 0.5, 0.0, 0.1123], ["Ga", 0.6667, 0.3333, 0.1123], ["Ga", 0.8333, 0.6667, 0.1123], ["Ga", 0.8333, 0.1667, 0.1123], ["N", 0.1667, 0.6667, 0.1261], ["N", 0.3333, 1.0, 0.1261], ["N", 0.1667, 0.1667, 0.1261], ["N", 0.3333, 0.5, 0.1261], ["N", 0.5, 0.8333, 0.1261], ["N", 0.5, 0.3333, 0.1261], ["N", 0.6667, 0.6667, 0.1261], ["N", 0.8333, 1.0, 0.1261], ["N", 0.6667, 0.1667, 0.1261], ["N", 0.8333, 0.5, 0.1261], ["N", 0.0, 0.8333, 0.1261], ["N", 1.0, 0.3333, 0.1261], ["Ga", 0.1667, 0.6667, 0.1684], ["Ga", 0.3333, 1.0, 0.1684], ["Ga", 0.1667, 0.1667, 0.1684], ["Ga", 0.3333, 0.5, 0.1684], ["Ga", 0.5, 0.8333, 0.1684], ["Ga", 0.5, 0.3333, 0.1684], ["Ga", 0.6667, 0.6667, 0.1684], ["Ga", 0.8333, 1.0, 0.1684], ["Ga", 0.6667, 0.1667, 0.1684], ["Ga", 0.8333, 0.5, 0.1684], ["Ga", 0.0, 0.8333, 0.1684], ["Ga", 1.0, 0.3333, 0.1684], ["N", 0.0, 0.5, 0.1823], ["N", 0.1667, 0.8333, 0.1823], ["N", 0.0, 0.0, 0.1823], ["N", 0.1667, 0.3333, 0.1823], ["N", 0.3333, 0.6667, 0.1823], ["N", 0.3333, 0.1667, 0.1823], ["N", 0.5, 0.5, 0.1823], ["N", 0.6667, 0.8333, 0.1823], ["N", 0.5, 0.0, 0.1823], ["N", 0.6667, 0.3333, 0.1823], ["N", 0.8333, 0.6667, 0.1823], ["N", 0.8333, 0.1667, 0.1823], ["Ga", 0.0, 0.5, 0.2246], ["Ga", 0.1667, 0.8333, 0.2246], ["Ga", 0.0, 0.0, 0.2246], ["Ga", 0.1667, 0.3333, 0.2246], ["Ga", 0.3333, 0.6667, 0.2246], ["Ga", 0.3333, 0.1667, 0.2246], ["Ga", 0.5, 0.5, 0.2246], ["Ga", 0.6667, 0.8333, 0.2246], ["Ga", 0.5, 0.0, 0.2246], ["Ga", 0.6667, 0.3333, 0.2246], ["Ga", 0.8333, 0.6667, 0.2246], ["Ga", 0.8333, 0.1667, 0.2246], ["N", 0.1667, 0.6667, 0.2384], ["N", 0.3333, 1.0, 0.2384], ["N", 0.1667, 0.1667, 0.2384], ["N", 0.3333, 0.5, 0.2384], ["N", 0.5, 0.8333, 0.2384], ["N", 0.5, 0.3333, 0.2384], ["N", 0.6667, 0.6667, 0.2384], ["N", 0.8333, 1.0, 0.2384], ["N", 0.6667, 0.1667, 0.2384], ["N", 0.8333, 0.5, 0.2384], ["N", 0.0, 0.8333, 0.2384], ["N", 1.0, 0.3333, 0.2384], ["H", 0.3333, 1.0, 0.2605], ["H", 0.1667, 0.1667, 0.2605], ["H", 0.3333, 0.5, 0.2605], ["H", 0.5, 0.8333, 0.2605], ["H", 0.6667, 0.6667, 0.2605], ["H", 0.6667, 0.1667, 0.2605], ["H", 0.8333, 0.5, 0.2605], ["H", 0.0, 0.8333, 0.2605], ["H", 1.0, 0.3333, 0.2605], ["O", 0.7031, 0.3555, 0.6459], ["La", 0.6682, 0.9467, 0.9072], ["O", 0.0166, 0.4962, 0.6441], ["Hf", 0.1181, 0.9188, 0.7291], ["O", 0.8903, 0.5198, 0.7032], ["Hf", 0.3192, 0.8526, 0.674], ["N", 0.8289, 0.4921, 0.9117], ["O", 0.8376, 0.6713, 0.8583], ["N", 0.4786, 0.9828, 0.9587], ["O", 0.4876, 0.3364, 0.9126], ["O", 0.9146, 0.8549, 0.7595], ["O", 0.3035, 0.5122, 0.8421], ["La", 0.5946, 0.9293, 0.8304], ["O", 0.8863, 0.0996, 0.7408], ["N", 0.4792, 0.0145, 0.6498], ["N", 0.6122, 0.7962, 0.756], ["La", 0.5661, 0.237, 0.8716], ["La", 0.0746, 0.5176, 0.7409], ["N", 0.4407, 0.036, 0.8432], ["N", 0.8501, 0.1848, 0.65], ["O", 0.3238, 0.6686, 0.9592], ["La", 0.5951, 0.6689, 0.6679], ["N", 0.759, 0.5877, 0.7828], ["O", 0.4681, 0.3565, 0.842], ["O", 0.8128, 0.3319, 0.753], ["La", 0.7152, 0.5003, 0.7309], ["O", 0.9116, 0.0, 0.9065], ["O", 0.2142, 0.2114, 0.8111], ["Hf", 0.9307, 0.5699, 0.8731], ["O", 0.01, 0.1766, 0.8481], ["O", 0.1728, 0.9953, 0.867], ["N", 0.1562, 0.8203, 0.6496], ["O", 0.0059, 0.5598, 0.795], ["La", 0.7356, 0.361, 0.7997], ["Hf", 0.7973, 0.8815, 0.7282], ["La", 0.4869, 0.2366, 0.6685], ["O", 0.1585, 0.8157, 0.9588], ["O", 0.4997, 0.4907, 0.9616], ["La", 0.5805, 0.5961, 0.8657], ["N", 0.5301, 0.0333, 0.7522], ["Hf", 0.991, 0.8425, 0.6633], ["La", 0.2355, 0.2718, 0.8633], ["O", 0.4931, 0.2698, 0.7766], ["O", 0.6411, 0.6475, 0.9121], ["N", 0.8098, 0.9338, 0.8111], ["O", 0.0625, 0.8628, 0.8129], ["La", 0.0169, 0.1627, 0.6809], ["O", 0.0667, 0.7312, 0.7456], ["Hf", 0.9939, 0.6305, 0.9394], ["La", 0.9209, 0.9146, 0.8535], ["Hf", 0.6748, 0.5222, 0.9359], ["O", 0.5535, 0.652, 0.8151], ["O", 0.7097, 0.0971, 0.866], ["La", 0.2885, 0.0538, 0.8095], ["O", 0.3102, 0.7202, 0.7809], ["O", 0.4854, 0.4479, 0.6466], ["N", 0.6575, 0.3277, 0.9598], ["Hf", 0.996, 0.17, 0.9341], ["O", 0.4951, 0.3115, 0.7146], ["N", 0.3004, 0.9936, 0.7054], ["N", 0.8352, 0.1581, 0.9578], ["N", 0.8104, 0.6985, 0.6478], ["Hf", 0.7278, 0.1427, 0.7342], ["O", 0.3202, 0.7292, 0.7129], ["O", 0.1853, 0.2, 0.9128], ["O", 0.3433, 0.0096, 0.9107], ["O", 0.0328, 0.02, 0.6437], ["Hf", 0.441, 0.8162, 0.749], ["O", 0.6925, 0.9543, 0.7023], ["Hf", 0.809, 0.3058, 0.9354], ["O", 0.6733, 0.8349, 0.8656], ["O", 0.1713, 0.4281, 0.7841], ["Hf", 0.4267, 0.1412, 0.7402], ["Hf", 0.2965, 0.8976, 0.871], ["O", 0.1753, 0.3401, 0.6461], ["Hf", 0.4833, 0.1562, 0.9412], ["N", 0.8492, 0.6664, 0.9582], ["Hf", 0.9705, 0.7172, 0.7842], ["Hf", 0.3375, 0.3721, 0.9339], ["Hf", 0.8968, 0.2674, 0.8566], ["Hf", 0.1778, 0.5029, 0.6639], ["O", 0.6664, 0.8783, 0.6437], ["N", 0.1157, 0.7066, 0.9002], ["N", 0.4042, 0.7998, 0.8954], ["La", 0.1079, 0.963, 0.9224], ["O", 0.9808, 0.4718, 0.961], ["O", 0.9361, 0.2756, 0.9043], ["N", 0.349, 0.6891, 0.6518], ["O", 0.1688, 0.3305, 0.9593], ["O", 0.7817, 0.3829, 0.8517], ["La", 0.3994, 0.4253, 0.797], ["Hf", 0.181, 0.5703, 0.814], ["Hf", 0.3308, 0.8188, 0.9357], ["O", 0.7022, 0.6834, 0.711], ["O", 0.8385, 0.2266, 0.8133], ["Hf", 0.8566, 0.3719, 0.6744], ["O", 0.2327, 0.0642, 0.7577], ["N", 0.0561, 0.4878, 0.8553], ["La", 0.9852, 0.1549, 0.7922], ["N", 0.9806, 0.9343, 0.7017], ["N", 0.6857, 0.2042, 0.6959], ["O", 0.0138, 0.0257, 0.9606], ["O", 0.6375, 0.1687, 0.9135], ["Hf", 0.7114, 0.7561, 0.7886], ["O", 0.3293, 0.1804, 0.9602], ["Hf", 0.2508, 0.5999, 0.8779], ["O", 0.276, 0.7403, 0.8428], ["O", 0.3161, 0.4772, 0.8997], ["N", 0.0528, 0.3906, 0.6972], ["Hf", 0.6656, 0.0382, 0.6666]]}, "definitions": "The barrier for holes is the channel's valence edge less the insulator's, and that for electrons is the insulator's conduction edge less the channel's. By our own rule, the glass's valence edge passes over one filled level for every 20 anions, which in oxides usually puts it 0.2 to 0.7 eV under the highest, and with nitrogen can put it further. Its conduction edge passes over up to as many empty levels that are spread over fewer than ten atoms.", "run_times": ["r²SCAN and HSE06 on the channel's crystal (4 atoms): 11 s on 16 vCPUs (Intel Xeon).", "melt, quench and vibrations of the glass with PET-MAD, 6 runs (98 atoms): 682 to 764 s each on 4 vCPUs (Intel Xeon).", "r²SCAN relaxation of the glass in the DFT code, 6 runs (98 atoms): 229 to 526 s each on 16 vCPUs (Intel Xeon).", "levels of the glass in the DFT code, once with HSE06 and twice with dielectric-dependent PBE0, 6 runs (98 atoms): 646 to 1,041 s each on 16 vCPUs (Intel Xeon).", "melt and quench of the insulator on the channel with PET-MAD, 10 runs (278 atoms): 1,190 to 1,556 s each on 16 vCPUs (AMD EPYC).", "r²SCAN relaxation of the stack in the DFT code, 10 runs (368 atoms): 629 to 1,324 s each on 16 vCPUs (AMD EPYC, Intel Xeon)."]}